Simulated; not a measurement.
{"formula": "EuIF", "space_group": "P4/nmm", "property": "relaxed structure and formation energy", "method": {"name": "r²SCAN+rVV10", "program": "our DFT code", "known_error": "On layered crystals in our tests, it missed measured formation enthalpies by 0.08 eV per atom and volumes by 1.9% on average; but in 131 F-rich crystals, r²SCAN+rVV10, mostly without a U, made every volume smaller than the measured one, by 6% on average. Its competing phases and elements may have used any of our builds. Put on one zero, their energies agreed within 0.13 meV per atom in nine of ten, but about one magnetic run in fifty ended in another state."}, "notes": ["A learned potential took the relaxation's first steps, and DFT finished it. No distortion of lower symmetry was looked for, except any that an order of spins or orbitals brings, so the crystal may be unstable against one.", "The values with spin–orbit coupling rest on a further run, with no atom moved and the spins started along c. All the others leave it out. In our tests on six compounds, our DFT code and VASP differed by 0.01 eV per atom on average in the coupling's effect on the formation energy.", "The hull is built from a list of measured and predicted phases of these elements, in the same method. Most of those were relaxed by a learned potential and then loosely by DFT, which in a few left the potential's cell as it was.", "Our list of phases has no other structure of this formula, so none was compared.", "r²SCAN can make the volume of a compound of divalent Eu 5% too small.", "With spin–orbit coupling a gap in r²SCAN+rVV10 is usually too narrow, so it needn't be nearer the real one than the gap without.", "r²SCAN+rVV10 can choose the wrong magnetic order, or give one to a crystal that really has none."], "caution": "Some of these results are doubtful; see the notes after them.", "structure": {"origin_choice": 2, "cell": {"a": 4.197, "c": 8.772}, "sites": [["Eu", "2c", 0.25, 0.25, 0.1547], ["I", "2c", 0.25, 0.25, 0.6678], ["F", "2a", 0.75, 0.25, 0]], "relaxed_in": "r²SCAN+rVV10", "before_relaxation": {"source": "a calculated one from the Alexandria database", "space_group": "P4/nmm", "origin_choice": 2, "cell": {"a": 4.211, "c": 9.634}, "sites": [["Eu", "2c", 0.25, 0.25, 0.146], ["I", "2c", 0.25, 0.25, 0.6852], ["F", "2a", 0.75, 0.25, 0]]}}, "values": {"formation_energy_eV_per_atom": -3.071, "energy_above_hull_meV_per_atom": 0, "cohesive_energy_eV_per_atom": 4.65, "band_gap_eV": 1.34, "gap_is_direct": false, "least_direct_gap_eV": 1.37, "density_g_per_cm3": 6.4, "volume_Å3_per_atom": 25.76, "magnetic_order": "ferromagnetic", "kind_of_order_is_decided_in_this_method": false, "net_moment_μB_per_formula_unit": 7.0, "formation_energy_with_spin_orbit_eV_per_atom": -3.055, "band_gap_with_spin_orbit_eV": 1.06, "dimensions_of_bonding": 2, "is_polar": false, "nearest_neighbours_Å": {"Eu–F": 2.5, "Eu–I": 3.35}, "neighbours": {"Eu": "4 F at 2.50 Å and 4 I at 3.35 Å [EuF₄I₄ square antiprism]", "I": "4 Eu at 3.35 Å", "F": "4 Eu at 2.50 Å"}, "lowest_mixture_of_other_formulas": [{"formula": "Eu7I2F12", "space_group": "P-6", "share_of_atoms": 0.583, "formation_energy_eV_per_atom": -3.816, "structure_is_by_analogy": true}, {"formula": "EuI2", "space_group": "Pnma", "share_of_atoms": 0.417, "formation_energy_eV_per_atom": -1.856, "structure_is_from": "the Materials Project"}], "energy_above_that_mixture_meV_per_atom": -72}, "notes_on_the_results": {"notes": ["The lowest orders that were compared lie within 1 meV per magnetic atom of each other, so in this method the crystal would order only below about 10 K, if at all, unless other pairs of spins couple more strongly.", "Through its 4 I and 4 F, Eu shares faces with 4 Eu, edges with 4 Eu, and corners with 4 Eu.", "The strongest bonds, judged by their lengths, form layers, and the shortest contact between those is I–I at 4.18 Å.", "The formation energy is relative to distorted bcc Eu (antiferromagnetic in r²SCAN+rVV10), solid I₂ and F₂ molecules.", "The magnetic order is undecided, since the lowest states are too close to rank with confidence.", "The gap depends on the order: in r²SCAN+rVV10 and on the same k-points, another state, with opposed spins and no net moment, has a gap that is 0.16 eV wider.", "The band gap is indirect, from M to Γ. Both edges of the gap belong to the majority spin. The least direct gap within one spin lies at Γ. r²SCAN puts europium's filled 4f states too high, so the real gap may be much wider than r²SCAN's."]}, "run_times": {"relaxation_and_ground_state": ["The learned potential PET-OMat, first guess at the structure, which DFT may not use (6 atoms): 11 s on 4 vCPUs (AMD EPYC).", "Our DFT code, r²SCAN+rVV10 single point, 13 runs (spin-polarised): from 11 s (6 atoms, 75 k-points, light settings) to 22 s (12 atoms, 32 k-points, light settings) on 4 vCPUs (Intel Xeon), summing to 3.4 min.", "Our DFT code, r²SCAN+rVV10 single point, 2 runs (12 atoms, spin-polarised, light settings): 6 s (75 k-points) and 6 s (64 k-points) on 16 vCPUs (AMD EPYC).", "Our DFT code, r²SCAN+rVV10 relaxation, 2 runs (6 atoms, 64 k-points, spin-polarised): 14 s (2 steps) and 33 s (7 steps) on 4 vCPUs (Intel Xeon).", "Our DFT code, r²SCAN+rVV10 relaxation, 2 runs (6 atoms, 294 k-points, spin-polarised): 6 s (2 steps) and 10 s (4 steps) on 16 vCPUs (AMD EPYC).", "Our DFT code, r²SCAN+rVV10 single point with band energies (6 atoms, 294 k-points, bands at 64 k-points, spin-polarised): 6 s on 16 vCPUs (AMD EPYC).", "Our DFT code, r²SCAN+rVV10 single point with band energies, 2 runs (6 atoms, bands at 14 k-points, spin-polarised): 14 s (75 k-points) and 23 s (294 k-points) on 4 vCPUs (Intel Xeon).", "Our DFT code, r²SCAN+rVV10+SOC single point with band energies (6 atoms, 75 k-points, bands at 14 k-points): 35 s on 4 vCPUs (Intel Xeon).", "Our DFT code, r²SCAN+rVV10+SOC single point with band energies (6 atoms, 75 k-points, with a search for the band edges over many further k-points): 7 s on 16 vCPUs (AMD EPYC).", "Together these used 33 vCPU-minutes."]}}